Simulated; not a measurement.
{"material": "P4/mbm Ta₃B₂(100) on Pnma Nb₂C(100)", "family": "joints between two conductors", "design": {"substrate": "Nb2C", "film": "Ta3B2", "fit": 1}, "method": "One abrupt interface between two stoichiometric slabs in vacuum, at 0 K, with the film strained to the substrate. Indices are on the axes of each space group's standard setting. Each crystal was relaxed beforehand in r²SCAN+rVV10 in VASP. The learned potential PET-MAD ranked its faces and endings, and with D3 chose the arrangement, and but for magnetic metals and some other magnets set the film's thinning and inner displacements and each slab's far face, which DFT holds as they are. r²SCAN+rVV10 in our DFT code (PAW, 480 eV, dipole correction) relaxed up to 6 Å on each side of the interface, and the same atoms of each slab alone, for up to three pairs of endings. The values are those of the pair with the highest work of separation less the cost of its two cuts, which is the potential's less what the bare slabs gain in DFT.", "check_against_measurements": {"summary": "The works were compared with published values for 30 pairs. The 6 pairs of solid elements, whose values rest on estimated surface energies, were 0.27 J/m² off (root mean square), but the 24 of a metal on a carbide, nitride or boride, mostly measured as liquid drops and then raised by 28% (the median by which the solid metals' calculated surface energies exceed their liquids' measured surface tensions), were 1.3 J/m² too high on average, and their differences hardly beat predicting none (1.15 against 1.26 J/m²). The work functions of 41 faces, nearly all of elements, were 0.31 eV off, and 0.11 eV too low on average. Works between other compounds, and the distance, are unchecked. About a fifth of the library was added after this comparison: most of its magnets, ordered alloys and semimetals, every crystal of over 24 atoms, and those with Pr, Nd or a noble gas.", "properties": {"work of separation": {"bar": "missed, with an error in a change of 1.18 J/m², against a bar of 0.45 and 1.44 for predicting no change", "least_change_taken_as_resolved": "1.45 J/m²"}, "contact potential": {"bar": "missed, with an error in a change of 0.41 eV, against a bar of 0.30 and 0.82 for predicting no change", "least_change_taken_as_resolved": "0.45 eV"}}}, "warnings": ["Nothing tests how far the two crystals would react in time, or whether this interface could be grown. Other faces, endings or oxygen contents can give very different values."], "caution": "Some of these results are doubtful; see the notes after them.", "substrate": {"formula": "Nb2C", "space_group": "Pnma", "lattice_lengths_A": [10.951, 3.088, 4.964], "face": "(100)", "cells_in_the_ending": 1, "outer_planes_before_relaxing": "Nb, C at 0.9 Å, Nb at 1.7 Å, Nb at 2.7 Å", "on_the_relaxed_bare_face": "each element's outermost atom lies at a depth of 0.0 Å for Nb and 0.6 Å for C", "bare_work_function_eV": 3.5}, "film": {"formula": "Ta3B2", "space_group": "P4/mbm", "lattice_lengths_A": [6.169, 6.169, 3.28], "face": "(100)", "cells_in_the_ending": 1, "outer_planes_before_relaxing": "Ta, B at 0.7 Å, Ta at 1.1 Å, Ta at 2.0 Å", "on_the_relaxed_bare_face": "each element's outermost atom lies at a depth of 0.0 Å for Ta and 0.8 Å for B", "note": "The lattice lengths are the unstrained crystal's, and the bare levels the strained film's.", "bare_work_function_eV": 3.59}, "fit": "3 cells of Ta₃B₂(100) on 4 of Nb₂C(100), with [010] along [010], in 61.3 Å² and 132 atoms; the film is strained by +0.9% and +0.1% in the plane and −0.1% along its normal", "values": {"work_of_separation_J_per_m2": 5.18, "shortest_distance_across_A": 2.17, "contact_potential_eV": 0.09}, "standard_errors": {"work_of_separation_J_per_m2": 0.32, "contact_potential_eV": 0.06, "shortest_distance_across_A": 0.05}, "definitions": {"work_of_separation_J_per_m2": "The energy to part the interface into two relaxed slabs, with the film still strained.", "shortest_distance_across_A": "The shortest distance between an atom of the substrate and one of the film.", "contact_potential_eV": "The film's work function less the substrate's, on the bare faces that join.", "standard_errors": "Rough allowances for tied endings, a field in a slab, charge in r²SCAN's bands or a semimetal's gap on the k-mesh. They aren't statistical, and leave out the method's own error."}, "search": ["the learned potential PET-MAD, with D3's dispersion, relaxed 48 placings of 6 pairs of endings, and has a work of separation of 4.75 J/m² for this one", "Nb₂C ends, before relaxing and in one cell of its face, in Nb, C at 0.9 Å, Nb at 1.7 Å, Nb at 2.7 Å", "Ta₃B₂ ends, before relaxing and in one cell of its face, in Ta, B at 0.7 Å, Ta at 1.1 Å, Ta at 2.0 Å"], "other_endings": ["in the same DFT with Nb₂C ending in another arrangement of the same planes, which ranks 0.79 J/m² behind: contact potential +0.20 eV and work of separation 4.55 J/m², with a bare work function of 3.39 eV for Nb₂C and B–Nb nearest across (its joined cell's furthest atom, of Ta, moved 2.18 Å; less sure, for a rearranged joined cell)", "in the same DFT with Ta₃B₂ ending in Ta, B at 0.4 Å, Ta at 1.1 Å, B at 1.8 Å, which ranks 1.07 J/m² behind: contact potential +0.75 eV and work of separation 3.82 J/m², with a bare work function of 4.25 eV for Ta₃B₂ and B–Nb nearest across (its joined cell's furthest atom, of Ta, moved 0.35 Å)", "another pair of endings ties with the first, in this ranking or in the potential's alone, so its values could have come first"], "bonding": "shortest distance across 2.17 Å (Ta–C, the film's atom first); contacts within 1.17 times their covalent radii and 0.7 Å of both atoms' shortest: Ta–C 4.9 per nm² at 2.17–2.24 Å, B–Nb 6.5 per nm² at 2.26–2.76 Å, Ta–Nb 13.0 per nm² at 2.67–2.90 Å", "structure": {"cell_A": [[6.176, 0.0, 0.0], [0.0, 9.928, 0.0], [0.0, 0.0, 40.96]], "symbols": "Nb C Nb Nb C Nb Nb C Nb Nb C Nb Nb C Nb Nb C Nb Nb C Nb Nb C Nb Nb C Nb Nb C Nb Nb C Nb Nb C Nb Nb C Nb Nb C Nb Nb C Nb Nb C Nb Nb C Nb Nb C Nb Nb C Nb Nb C Nb Nb C Nb Nb C Nb Nb C Nb Nb C Nb B Ta Ta B Ta B Ta Ta B Ta B Ta Ta B Ta B Ta Ta B Ta B Ta Ta B Ta B Ta Ta B Ta B Ta Ta B Ta B Ta Ta B Ta B Ta Ta B Ta B Ta Ta B Ta B Ta Ta B Ta B Ta Ta B Ta", "substrate_atoms": 72, "positions_from_the_learned_potential_A": [[2.32, 3.66, 6.59], [0.78, 2.4, 7.16], [2.32, 1.13, 8.03], [0.77, 3.66, 9.13], [2.32, 4.94, 9.95], [0.77, 1.24, 10.78], [2.32, 3.74, 11.8], [0.77, 0.05, 12.66], [2.32, 1.32, 13.52], [0.77, 3.8, 14.54], [2.32, 2.53, 15.41], [0.77, 1.26, 16.27], [2.34, 3.7, 17.28], [0.78, 2.44, 18.11], [2.3, 1.24, 19.15], [0.74, 3.81, 19.83], [2.32, 4.95, 20.96], [0.72, 0.6, 22.08], [2.32, 8.63, 6.59], [0.78, 7.36, 7.16], [2.32, 6.09, 8.03], [0.77, 8.63, 9.13], [2.32, 9.91, 9.95], [0.77, 6.2, 10.78], [2.32, 8.7, 11.8], [0.77, 5.01, 12.66], [2.32, 6.28, 13.52], [0.77, 8.77, 14.54], [2.32, 7.5, 15.41], [0.77, 6.22, 16.27], [2.3, 8.71, 17.26], [0.8, 7.45, 18.12], [2.33, 6.14, 18.97], [0.76, 8.56, 20.04], [2.37, 9.7, 21.01], [0.77, 6.2, 21.85], [5.41, 3.66, 6.59], [3.86, 2.4, 7.16], [5.41, 1.13, 8.03], [3.86, 3.66, 9.13], [5.4, 4.94, 9.95], [3.86, 1.24, 10.78], [5.4, 3.74, 11.8], [3.86, 0.05, 12.66], [5.4, 1.32, 13.52], [3.86, 3.8, 14.54], [5.4, 2.53, 15.41], [3.86, 1.26, 16.27], [5.37, 3.7, 17.27], [3.84, 2.44, 18.19], [5.42, 1.25, 19.03], [3.87, 3.65, 20.18], [5.45, 4.94, 20.82], [3.84, 1.15, 21.8], [5.41, 8.63, 6.59], [3.86, 7.36, 7.16], [5.41, 6.09, 8.03], [3.86, 8.63, 9.13], [5.4, 9.91, 9.95], [3.86, 6.2, 10.78], [5.4, 8.7, 11.8], [3.86, 5.01, 12.66], [5.4, 6.28, 13.52], [3.86, 8.77, 14.54], [5.4, 7.5, 15.41], [3.86, 6.22, 16.27], [5.42, 8.71, 17.24], [3.86, 7.43, 18.05], [5.43, 6.17, 18.87], [3.87, 8.72, 19.86], [5.34, 9.87, 20.85], [4.03, 6.47, 21.25], [5.49, 8.37, 34.37], [0.92, 0.09, 34.17], [4.07, 0.09, 33.41], [2.29, 8.36, 32.91], [6.09, 8.37, 32.21], [3.67, 8.37, 31.64], [1.92, 0.09, 31.15], [4.98, 0.09, 30.27], [0.58, 8.37, 29.83], [3.0, 8.37, 29.18], [5.42, 8.37, 28.51], [1.0, 0.09, 28.09], [4.09, 0.08, 27.2], [2.31, 8.38, 26.73], [6.07, 8.38, 26.07], [3.64, 8.36, 25.37], [1.93, 0.14, 24.95], [4.94, 0.08, 24.18], [0.6, 8.42, 23.7], [2.8, 8.44, 22.79], [5.49, 1.75, 34.37], [0.92, 3.4, 34.17], [4.07, 3.4, 33.41], [2.29, 1.74, 32.91], [6.09, 1.75, 32.21], [3.67, 1.75, 31.64], [1.92, 3.4, 31.15], [4.98, 3.4, 30.27], [0.58, 1.75, 29.83], [3.0, 1.75, 29.18], [5.42, 1.75, 28.51], [1.01, 3.41, 28.09], [4.1, 3.41, 27.22], [2.34, 1.73, 26.79], [6.07, 1.75, 26.14], [3.71, 1.74, 25.53], [1.98, 3.38, 25.08], [5.01, 3.32, 24.05], [0.55, 1.77, 23.99], [1.51, 3.16, 22.31], [5.49, 5.06, 34.37], [0.92, 6.71, 34.17], [4.07, 6.71, 33.41], [2.29, 5.05, 32.91], [6.09, 5.06, 32.21], [3.67, 5.06, 31.64], [1.92, 6.71, 31.15], [4.98, 6.71, 30.27], [0.58, 5.06, 29.83], [3.0, 5.06, 29.18], [5.42, 5.06, 28.51], [1.0, 6.72, 28.08], [4.08, 6.72, 27.18], [2.33, 5.06, 26.78], [6.08, 5.03, 26.09], [3.7, 5.07, 25.45], [1.87, 6.72, 25.0], [4.98, 6.73, 24.13], [0.67, 4.97, 23.84], [3.03, 5.05, 23.11]], "relaxed_positions_A": [[2.32, 3.66, 6.59], [0.78, 2.4, 7.16], [2.32, 1.13, 8.03], [0.77, 3.66, 9.13], [2.32, 4.94, 9.95], [0.77, 1.24, 10.78], [2.32, 3.74, 11.8], [0.77, 0.05, 12.66], [2.32, 1.32, 13.52], [0.77, 3.8, 14.54], [2.32, 2.53, 15.41], [0.77, 1.26, 16.27], [2.32, 3.69, 17.28], [0.79, 2.42, 18.13], [2.32, 1.14, 19.05], [0.8, 3.65, 19.99], [2.25, 4.96, 20.83], [0.85, 1.09, 21.83], [2.32, 8.63, 6.59], [0.78, 7.36, 7.16], [2.32, 6.09, 8.03], [0.77, 8.63, 9.13], [2.32, 9.91, 9.95], [0.77, 6.2, 10.78], [2.32, 8.7, 11.8], [0.77, 5.01, 12.66], [2.32, 6.28, 13.52], [0.77, 8.77, 14.54], [2.32, 7.5, 15.41], [0.77, 6.22, 16.27], [2.32, 8.68, 17.28], [0.78, 7.43, 18.13], [2.31, 6.14, 18.98], [0.77, 8.6, 20.06], [2.35, 9.75, 21.03], [0.62, 6.15, 21.84], [5.41, 3.66, 6.59], [3.86, 2.4, 7.16], [5.41, 1.13, 8.03], [3.86, 3.66, 9.13], [5.4, 4.94, 9.95], [3.86, 1.24, 10.78], [5.4, 3.74, 11.8], [3.86, 0.05, 12.66], [5.4, 1.32, 13.52], [3.86, 3.8, 14.54], [5.4, 2.53, 15.41], [3.86, 1.26, 16.27], [5.41, 3.7, 17.27], [3.86, 2.4, 18.14], [5.43, 1.19, 19.01], [3.8, 3.62, 19.99], [5.37, 4.94, 20.76], [3.93, 1.1, 21.83], [5.41, 8.63, 6.59], [3.86, 7.36, 7.16], [5.41, 6.09, 8.03], [3.86, 8.63, 9.13], [5.4, 9.91, 9.95], [3.86, 6.2, 10.78], [5.4, 8.7, 11.8], [3.86, 5.01, 12.66], [5.4, 6.28, 13.52], [3.86, 8.77, 14.54], [5.4, 7.5, 15.41], [3.86, 6.22, 16.27], [5.41, 8.68, 17.27], [3.87, 7.42, 18.13], [5.42, 6.14, 18.95], [3.93, 8.66, 20.03], [5.48, 9.89, 20.89], [3.81, 6.26, 21.5], [4.87, 7.79, 34.36], [0.3, -0.48, 34.16], [3.45, -0.48, 33.4], [1.67, 7.79, 32.89], [5.48, 7.79, 32.19], [3.05, 7.79, 31.62], [1.31, -0.48, 31.14], [4.36, -0.48, 30.26], [-0.03, 7.8, 29.82], [2.38, 7.79, 29.17], [4.8, 7.79, 28.5], [0.38, -0.48, 28.07], [3.47, -0.51, 27.22], [1.72, 7.83, 26.72], [5.49, 7.8, 26.05], [3.1, 7.84, 25.35], [1.32, -0.4, 24.92], [4.49, -0.57, 24.07], [0.13, 7.74, 23.72], [2.34, 8.29, 22.73], [4.87, 1.18, 34.36], [0.3, 2.83, 34.16], [3.45, 2.83, 33.4], [1.67, 1.17, 32.89], [5.48, 1.18, 32.19], [3.05, 1.18, 31.62], [1.31, 2.83, 31.14], [4.36, 2.83, 30.26], [-0.03, 1.18, 29.82], [2.38, 1.18, 29.17], [4.8, 1.17, 28.5], [0.37, 2.84, 28.07], [3.44, 2.84, 27.23], [1.67, 1.17, 26.8], [5.43, 1.14, 26.11], [2.99, 1.12, 25.62], [1.22, 2.79, 24.99], [3.98, 2.58, 24.32], [-0.3, 1.34, 23.77], [-0.67, 3.5, 22.4], [4.87, 4.49, 34.36], [0.3, 6.14, 34.16], [3.45, 6.14, 33.4], [1.67, 4.48, 32.89], [5.48, 4.48, 32.19], [3.05, 4.48, 31.62], [1.31, 6.14, 31.14], [4.36, 6.14, 30.26], [-0.03, 4.49, 29.82], [2.38, 4.49, 29.17], [4.8, 4.48, 28.5], [0.39, 6.14, 28.05], [3.49, 6.14, 27.17], [1.69, 4.49, 26.73], [5.45, 4.48, 26.03], [3.04, 4.49, 25.4], [1.43, 6.21, 24.99], [4.44, 6.13, 24.09], [0.32, 4.75, 23.81], [2.38, 4.18, 22.85]], "largest_force_eV_per_A": 0.05}, "notes_on_the_results": {"warnings": ["The joined cell has rearranged, moving an atom of Ta in Ta₃B₂ by 3.9 Å, and another search could end elsewhere."]}, "run_times": ["structure search with the learned potential PET-MAD and D3 (132 atoms): 372 s on 16 vCPUs (AMD EPYC).", "r²SCAN+rVV10 relaxation of a slab in our DFT code, 5 runs (60 to 132 atoms): 66 to 1,362 s each on 16 vCPUs (Intel Xeon).", "r²SCAN+rVV10 single point of a slab in our DFT code, 5 runs (60 to 132 atoms): 40 to 392 s each on 16 vCPUs (Intel Xeon).", "r²SCAN+rVV10 relaxation of a slab in our DFT code, 2 runs (72 atoms): 452 to 491 s each on 16 vCPUs (Intel Xeon).", "r²SCAN+rVV10 single point of a slab in our DFT code, 2 runs (72 atoms): 465 to 556 s each on 16 vCPUs (Intel Xeon)."]}